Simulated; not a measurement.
{"formula": "Ca3Cu2Ge4", "space_group": "C2/m", "property": "electric field gradients and quadrupole couplings", "method": {"name": "r²SCAN", "program": "dft", "known_error": "In our tests on 74 crystals, 83 quadrupole couplings of various elements lay typically 10% from the measured ones, and within 25% four times in five, though small ones can be far off."}, "notes": ["The gradients are for atoms at rest. Vzz is the tensor's principal value of largest size. A coupling is the size of eQVzz/h, for the isotope's tabulated quadrupole moment Q (Stone, IAEA, INDC(NDS)-0833, 2021). A site's number counts its element's sites in the structure's order."], "caution": "Some of these results are doubtful; see the notes after them.", "values": {"sites": {"Ca1": {"Vzz_1e21_V_per_m2": 2.48, "asymmetry": 0.12, "isotope": "43Ca", "quadrupole_coupling_size_MHz": 2.44, "highest_NQR_line_MHz": 0.522}, "Ca2": {"Vzz_1e21_V_per_m2": 1.03, "asymmetry": 0.02, "isotope": "43Ca", "quadrupole_coupling_size_MHz": 1.02, "highest_NQR_line_MHz": 0.218}, "Cu": {"Vzz_1e21_V_per_m2": 1.5, "asymmetry": 0.24, "Vzz_axis": "towards a neighbouring Ge", "isotope": "63Cu", "quadrupole_coupling_size_MHz": 7.97, "highest_NQR_line_MHz": 4.02}, "Ge1": {"Vzz_1e21_V_per_m2": -9.24, "asymmetry": 0.91, "isotope": "73Ge", "quadrupole_coupling_size_MHz": 43.8, "highest_NQR_line_MHz": 6.78}, "Ge2": {"Vzz_1e21_V_per_m2": -12.0, "asymmetry": 0.55, "isotope": "73Ge", "quadrupole_coupling_size_MHz": 56.9, "highest_NQR_line_MHz": 9.24}}}, "structure": {"cell": {"a": 10.606, "b": 4.25, "c": 8.293, "beta": 103.55}, "sites": [["Ca", "2a", 0, 0, 0], ["Ca", "4i", 0.3756, 0, 0.3064], ["Cu", "4i", 0.3184, 0, 0.6463], ["Ge", "4i", 0.0943, 0, 0.4201], ["Ge", "4i", 0.2887, 0, 0.9318]], "relaxed_in": "r²SCAN", "starting_structure": "a calculated one from the Alexandria database"}, "ground_state": {"method": "r²SCAN", "program": "dft", "energy_above_hull_meV_per_atom": 37, "magnetic_order": "none"}, "notes_on_the_results": {"notes": ["By Löwdin's projections, Cu's d orbitals hold 9.71 electrons, and dxy + dx²−y² − (dxz + dyz)/2 − dz² is −0.02, with z along the axis of Vzz. These counts move charge from anions to cations, so they compare only between sites with like neighbours, and to about 0.03 electron. A positive imbalance makes Vzz more positive, but uneven p orbitals, which aren't counted, often outweigh it.", "At Ca1, Ca2, Ge1 and Ge2, a coarser mesh of k-points may change the gradient by up to a quarter, or by 0.04 × 10²¹ V/m² where it is small.", "Where the asymmetry is near 1, Vzz's sign and axis say little.", "The remaining notes are on the crystal's structure and ground state.", "Another structure of this formula, one from Alexandria in space group C2/m too but with its atoms arranged differently, lies 33 meV per atom below the crystal."]}, "run_times": {"this_property": ["r²SCAN single point with electric field gradients, 2 runs (9 atoms): 11 s (1,176 k-points) and 50 s (2,400 k-points) on 16 vCPUs (AMD EPYC).", "r²SCAN single point (9 atoms, 480 k-points): 19 s on 16 vCPUs (AMD EPYC).", "Together these used 21 vCPU-minutes."]}}